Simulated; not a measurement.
{"formula": "RbAgUTe3", "space_group": "Cmcm", "property": "Bader charges", "method": {"name": "r²SCAN+rVV10, with Bader's analysis of the density", "program": "our DFT code", "known_error": "In our tests on over 100 crystals, our DFT code's and VASP's mean charges of an element differed by 0.01 e in the median, and by about 0.3 e at most, in perchlorates, where our DFT code's match a calculation with all the electrons."}, "notes": ["Sites are numbered by element in the order of the structure's list, and are given only where an element's atoms differ by 0.05 e or more.", "A Bader charge is not an oxidation state: in a salt it's usually smaller, and in an alloy it also counts how the atoms share the space.", "Our own script averages the atoms' charges, and gives any maximum of the density on a bond between two like atoms of a non-metal or metalloid to those atoms.", "The values leave out spin–orbit coupling.", "The remaining notes are on the crystal's structure and ground state.", "A partly filled 5f shell has several states in r²SCAN, and a calculation can end in one that is up to 0.1 eV per atom above the lowest, with another gap and another ranking of the magnetic orders.", "The ground state's moments on uranium are the spins alone, without the orbital moments that spin–orbit coupling brings. The real moments on uranium, and their order, may be quite different, or they may vanish.", "With moments on an open 5f shell, the gap in r²SCAN+rVV10 was typically one to two thirds of HSE06's in our tests, both without spin–orbit coupling, which may narrow them.", "With spin–orbit coupling a gap in r²SCAN+rVV10 is usually too narrow, so it needn't be nearer the real one than the gap without.", "r²SCAN+rVV10 can choose the wrong magnetic order, or give one to a crystal that really has none."], "caution": "The crystal's structure or ground state is in some doubt; see the notes after the results.", "structure": {"cell": {"a": 4.446, "b": 15.83, "c": 11.549}, "sites": [["Rb", "4c", 0, 0.2494, 0.25], ["Ag", "4c", 0, 0.5393, 0.25], ["U", "4a", 0, 0, 0], ["Te", "4c", 0, 0.9319, 0.25], ["Te", "8f", 0, 0.3679, 0.5473]], "relaxed_in": "r²SCAN+rVV10", "starting_structure": "a calculated one from the Open Quantum Materials Database"}, "values": {"mean_charges_e": {"Rb": 0.8, "Ag": 0.0, "U": 1.79, "Te": -0.86}, "charges_of_unlike_sites_e": {"Te1": -0.8, "Te2": -0.89}, "mean_basin_volumes_Å3": {"Rb": 28.5, "Ag": 22.5, "U": 22.6, "Te": 43.2}}, "ground_state": {"method": "r²SCAN+rVV10", "program": "our DFT code", "energy_above_hull_meV_per_atom": 0, "magnetic_order": "antiferromagnetic"}, "notes_on_the_results": {"notes": ["The remaining notes are on the crystal's structure and ground state.", "The ground state's band edges weren't searched for again with spin–orbit coupling, so its gap with that may be too wide."]}, "run_times": {"this_property": ["Our DFT code, r²SCAN+rVV10 single point with Bader charges (24 atoms, 60 k-points, spin-polarised): 8.1 min on 32 vCPUs (AMD EPYC)."]}}